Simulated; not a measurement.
{"material": "amorphous SiO₂/largely crystalline HfO₂ with an oxide layer of 50% Dy and 50% Sr", "family": "dipole layers between amorphous silica and largely crystalline hafnia", "design": {"dopant": "Dy", "codopant": "Sr", "share": 50}, "added_cations_1e14_per_cm2": {"Dy": 3.63, "Sr": 3.63}, "method": "Learned potentials made this structure. NEP89 quenched the two films, and PET-MAD relaxed them, and then, with every mass set to 25 u, melted the middle of the stack at 5000 K, held it at 3200 K for 4.5 ps, cooled it to 1400 K in 9 ps and then to 100 K, and relaxed it. r²SCAN in our DFT code at 500 eV (PAW, Γ point, dipole correction) then relaxed it for up to 12 steps, towards 0.12 eV/Å. Atoms tagged 0 stayed where the potentials put them, and those tagged 2 moved as one body. The undoped stacks' and crystalline oxides' values were calculated beforehand in our DFT code, with the same PAW files. A threshold shift is the vacuum step of a blank, which is the same stack with a layer of HfO₂, less this stack's. The learned potential is poor for open 4f shells, so it melted Y in place of Dy, and only the DFT relaxation tells the two apart. There Dy is trivalent, with its 4f electrons held in the core, so their levels are left out of the gap.", "check_against_measurements": "This method missed its check: for six elements, differences between mean shifts were 0.32 V off, where 0.25 was allowed and predicting no change gives 0.44. That supports a large change's direction, and not its size. The other quantities are unchecked. Measured with Dy alone, in other stacks: about −0.25 V from a 1 nm cap, of which an unknown share reached the interface (Van Elshocht et al., Journal of Vacuum Science and Technology B 27, 209, 2009). Measured with Sr alone, in other stacks: the most negative of five caps of unknown dose (Kirsch et al., Applied Physics Letters, 2008), whose shifts were 0.25 to 0.6 V in size (Sivasubramani et al., VLSI Symposium 2007).", "limits": "There is no silicon channel, gate metal or fixed charge, and the layer was put at the interface by hand. The potentials have no explicit long-range electrostatics. PET-MAD's energies favour large dipoles more than r²SCAN's do, so it probably exaggerates differences between layers. The slab's free faces can set its gap. The melt's height is fixed by an assumed volume for each oxide, which the added thickness mostly repeats.", "note": "This is one small glass. Its step scatters from glass to glass by 0.6 to 1.2 V, depending on the layer, so only the mean of many is a prediction. A state's shares are as our DFT code divides it among the atoms, and another division would give other shares.", "caution": "Some of these results are doubtful; see the notes after them.", "zero_of_the_shifts": "The blank only adds HfO₂ to HfO₂, which should shift nothing, yet its vacuum step lies 0.26 ± 0.05 V from that of the stack with no layer, for an unknown cause. So the zero of these shifts is unsure by about that much, and those from the blank were mostly more negative than the measured ones.", "threshold_shift_of_all_cells_V": {"mean": -0.905, "standard_error": 0.085, "cells": 127, "mean_from_the_stack_with_no_layer": -0.65}, "r2SCAN": {"vacuum_step_hafnia_less_silica_eV": 0.078, "slab_gap_eV": 3.005, "highest_filled_state_shares": {"O": 0.96, "Si": 0.0, "Hf": 0.04, "Dy": 0.0, "Sr": 0.0}, "lowest_empty_state_shares": {"O": 0.53, "Si": 0.02, "Hf": 0.28, "Dy": 0.1, "Sr": 0.07}, "threshold_shift_V": -1.085, "largest_force_left_eV_per_angstrom": 0.059, "dopants": {"Dy": {"effective_coordination_number": 5.55, "oxygen_bond_angstrom": 2.26, "share_of_its_oxygens_on_Si": 0.13, "share_of_its_oxygens_on_Hf": 0.96}, "Sr": {"effective_coordination_number": 5.93, "oxygen_bond_angstrom": 2.578, "share_of_its_oxygens_on_Si": 0.65, "share_of_its_oxygens_on_Hf": 0.57}}, "Si_O_Si_bridges": 41, "oxygens_on_one_Si": 14, "O_O_bonds": 0}, "structure_from_the_learned_potentials": {"cell_angstrom": [10.5, 10.5, 29.0], "elements": "O Si O Si O O O O O O Si O Si O O O O Si O Si O O O Si O O Si O O O O Si Si Si O O Si O Si O O O O O O O Si Si Si O Si O Si Si O Si O O O O Si O Si Si O O O O O O Si O O Hf O O Hf Hf Hf Hf O Hf O O Hf O Hf Hf Hf Hf O Hf O O O Hf O O Hf Hf O O O O O O O O O O O Hf Hf O O O O O Hf O Hf Hf O Hf Hf O O O Hf O O O O O O O Hf O O O O O O O O O O Dy O Sr Dy Dy O O Dy O Sr Sr Sr O O O", "tags": "011100111010010010100100011001100000111000110001110100000111101111111011211212222112122221111221122112222122121211212221211211122221121111121211111111111111111111", "positions_angstrom": [[3.092, 1.121, 7.493], [0.67, 3.44, 10.113], [5.508, 5.814, 9.557], [4.68, 9.101, 11.924], [2.183, 6.984, 5.701], [3.866, 6.94, 7.742], [1.571, 2.534, 9.141], [0.338, 5.066, 9.934], [9.381, 5.623, 17.705], [9.058, 6.115, 8.411], [2.448, 0.417, 11.156], [5.565, 9.463, 7.334], [1.804, 0.98, 8.458], [6.912, 7.216, 18.117], [3.583, 2.873, 5.679], [0.832, 9.074, 6.34], [5.831, 10.232, 11.707], [8.568, 6.41, 6.9], [1.912, 10.44, 9.668], [7.041, 9.083, 7.896], [3.903, 4.361, 7.976], [9.753, 2.648, 13.046], [1.005, 6.893, 8.013], [4.42, 4.039, 6.461], [9.868, 6.897, 6.011], [5.023, 7.939, 10.866], [7.351, 0.296, 11.504], [9.535, 0.22, 5.332], [8.294, 2.97, 7.961], [8.417, 9.512, 11.562], [3.465, 1.589, 11.149], [8.001, 0.454, 5.865], [0.483, 0.132, 6.067], [3.167, 1.306, 5.888], [6.786, 10.088, 5.127], [8.024, 4.979, 6.278], [3.748, 7.828, 14.544], [7.026, 5.756, 15.716], [8.267, 2.399, 13.677], [7.524, 7.674, 7.142], [7.779, 2.079, 5.686], [0.487, 0.898, 7.513], [7.366, 8.825, 9.427], [4.22, 7.497, 17.793], [7.997, 10.326, 7.394], [5.934, 3.531, 6.668], [3.774, 6.914, 6.098], [8.112, 2.688, 9.612], [0.849, 2.224, 12.797], [3.126, 9.584, 11.828], [7.532, 3.424, 6.61], [2.258, 7.219, 14.262], [3.947, 5.738, 8.849], [5.308, 9.598, 5.737], [4.627, 8.132, 5.386], [0.841, 7.464, 6.489], [4.285, 0.281, 5.32], [9.667, 2.818, 10.175], [7.25, 3.731, 10.444], [9.873, 7.608, 10.23], [8.373, 8.235, 10.548], [4.343, 5.45, 5.634], [10.442, 6.443, 9.154], [5.878, 6.572, 10.938], [7.611, 1.169, 10.146], [1.232, 3.374, 11.673], [1.062, 0.736, 12.077], [3.014, 5.537, 10.095], [7.515, 6.951, 11.112], [1.712, 0.873, 5.255], [6.364, 8.345, 19.156], [7.583, 1.205, 12.849], [3.77, 3.073, 21.867], [4.708, 10.124, 16.693], [1.607, 2.088, 14.193], [8.97, 8.32, 23.821], [1.767, 1.442, 18.61], [10.267, 3.069, 23.449], [2.356, 8.321, 22.348], [5.019, 3.069, 23.451], [6.491, 10.069, 22.059], [8.041, 0.281, 16.053], [2.569, 1.12, 20.295], [9.02, 6.568, 21.863], [9.122, 9.997, 19.653], [8.97, 1.322, 23.821], [10.267, 6.568, 23.449], [10.268, 10.068, 23.45], [7.604, 1.319, 22.345], [5.67, 4.942, 14.214], [2.586, 8.319, 20.149], [5.226, 3.025, 18.086], [2.567, 4.998, 20.116], [9.019, 10.068, 21.864], [3.721, 8.322, 23.824], [5.439, 6.108, 17.108], [0.367, 0.038, 18.804], [3.721, 4.826, 23.825], [2.355, 4.822, 22.349], [3.676, 6.635, 19.679], [7.229, 3.189, 17.791], [0.911, 4.819, 23.871], [3.721, 1.322, 23.824], [8.971, 4.821, 23.822], [1.242, 6.571, 22.06], [1.84, 6.424, 17.936], [9.021, 3.069, 21.863], [6.164, 8.318, 23.869], [8.434, 9.951, 17.763], [6.492, 3.069, 22.06], [7.73, 4.955, 20.222], [5.018, 10.068, 23.45], [1.083, 6.332, 15.718], [6.392, 9.787, 15.713], [6.163, 1.319, 23.872], [4.221, 3.78, 13.722], [1.242, 3.069, 22.062], [1.242, 10.071, 22.061], [7.605, 4.819, 22.346], [8.124, 1.179, 20.162], [2.354, 1.32, 22.35], [9.129, 6.302, 19.66], [10.074, 8.095, 19.408], [7.604, 8.32, 22.346], [4.206, 10.301, 19.871], [4.949, 5.04, 18.738], [5.04, 1.524, 19.383], [3.77, 10.07, 21.866], [5.018, 6.568, 23.449], [6.491, 6.569, 22.059], [3.77, 6.572, 21.865], [3.44, 9.172, 15.436], [4.644, 1.568, 16.482], [0.913, 8.32, 23.873], [7.45, 3.819, 13.684], [10.443, 4.897, 19.938], [1.386, 4.562, 18.526], [1.529, 4.458, 16.264], [5.767, 9.709, 18.438], [0.913, 1.318, 23.873], [3.05, 10.304, 18.084], [6.163, 4.818, 23.871], [4.969, 4.24, 16.23], [2.908, 3.021, 17.961], [5.138, 8.14, 20.185], [9.872, 5.845, 14.921], [5.686, 5.695, 12.298], [3.117, 3.122, 15.508], [7.662, 8.508, 20.143], [8.6, 7.698, 16.254], [1.383, 8.569, 18.297], [8.788, 3.154, 19.58], [4.628, 6.602, 15.155], [0.545, 8.169, 16.294], [8.603, 4.347, 16.181], [8.441, 2.144, 15.273], [8.796, 4.906, 11.83], [0.999, 9.647, 14.31], [4.326, 3.708, 11.144], [9.215, 9.825, 14.953], [4.709, 8.375, 13.36], [0.244, 2.77, 18.417]]}, "structure_after_r2SCAN": {"cell_angstrom": [10.5, 10.5, 29.0], "elements": "O Si O Si O O O O O O Si O Si O O O O Si O Si O O O Si O O Si O O O O Si Si Si O O Si O Si O O O O O O O Si Si Si O Si O Si Si O Si O O O O Si O Si Si O O O O O O Si O O Hf O O Hf Hf Hf Hf O Hf O O Hf O Hf Hf Hf Hf O Hf O O O Hf O O Hf Hf O O O O O O O O O O O Hf Hf O O O O O Hf O Hf Hf O Hf Hf O O O Hf O O O O O O O Hf O O O O O O O O O O Dy O Sr Dy Dy O O Dy O Sr Sr Sr O O O", "tags": "011100111010010010100100011001100000111000110001110100000111101111111011211212222112122221111221122112222122121211212221211211122221121111121211111111111111111111", "positions_angstrom": [[3.092, 1.121, 7.493], [0.738, 3.414, 10.085], [5.546, 5.75, 9.464], [4.784, 9.034, 11.786], [2.183, 6.984, 5.701], [3.866, 6.94, 7.742], [1.653, 2.532, 9.103], [0.369, 5.035, 9.911], [9.596, 5.638, 17.354], [9.058, 6.115, 8.411], [2.536, 0.334, 11.049], [5.565, 9.463, 7.334], [1.804, 0.98, 8.458], [7.13, 7.153, 17.816], [3.583, 2.873, 5.679], [0.832, 9.074, 6.34], [5.892, 10.2, 11.577], [8.568, 6.41, 6.9], [1.932, 10.363, 9.589], [7.041, 9.083, 7.896], [3.903, 4.361, 7.976], [9.862, 2.524, 12.927], [1.005, 6.893, 8.013], [4.42, 4.039, 6.461], [9.868, 6.897, 6.011], [5.124, 7.893, 10.704], [7.41, 0.27, 11.435], [9.535, 0.22, 5.332], [8.294, 2.97, 7.961], [8.482, 9.494, 11.52], [3.548, 1.506, 10.98], [8.001, 0.454, 5.865], [0.483, 0.132, 6.067], [3.167, 1.306, 5.888], [6.786, 10.088, 5.127], [8.024, 4.979, 6.278], [3.885, 7.69, 14.34], [7.196, 5.696, 15.456], [8.385, 2.31, 13.57], [7.524, 7.674, 7.142], [7.779, 2.079, 5.686], [0.487, 0.898, 7.513], [7.423, 8.826, 9.408], [4.414, 7.408, 17.57], [7.997, 10.326, 7.394], [5.934, 3.531, 6.668], [3.774, 6.914, 6.098], [8.206, 2.71, 9.622], [0.952, 2.118, 12.702], [3.224, 9.514, 11.73], [7.532, 3.424, 6.61], [2.413, 7.08, 14.009], [3.947, 5.738, 8.849], [5.308, 9.598, 5.737], [4.627, 8.132, 5.386], [0.841, 7.464, 6.489], [4.285, 0.281, 5.32], [9.784, 2.718, 10.092], [7.455, 3.798, 10.495], [9.932, 7.584, 10.233], [8.424, 8.215, 10.519], [4.343, 5.45, 5.634], [10.454, 6.415, 9.149], [5.963, 6.51, 10.834], [7.656, 1.194, 10.115], [1.326, 3.324, 11.629], [1.152, 0.658, 11.941], [3.039, 5.54, 10.105], [7.586, 6.912, 11.049], [1.712, 0.873, 5.255], [6.681, 8.29, 18.879], [7.617, 1.137, 12.802], [4.106, 2.99, 21.587], [4.95, 9.981, 16.426], [1.741, 1.923, 14.072], [9.307, 8.237, 23.541], [2.035, 1.32, 18.326], [10.604, 2.985, 23.17], [2.692, 8.238, 22.069], [5.356, 2.986, 23.171], [6.827, 9.986, 21.779], [8.211, 0.161, 15.83], [2.819, 0.992, 20.008], [9.356, 6.485, 21.584], [9.456, 9.9, 19.369], [9.307, 1.239, 23.541], [10.604, 6.485, 23.169], [10.605, 9.985, 23.17], [7.941, 1.236, 22.066], [5.806, 4.815, 14.044], [2.92, 8.243, 19.847], [5.488, 2.908, 17.854], [2.864, 4.957, 19.82], [9.356, 9.985, 21.584], [4.058, 8.239, 23.545], [5.646, 6.029, 16.874], [0.639, -0.079, 18.389], [4.057, 4.742, 23.545], [2.691, 4.739, 22.07], [4.05, 6.551, 19.494], [7.485, 3.137, 17.573], [1.248, 4.736, 23.592], [4.057, 1.239, 23.544], [9.307, 4.738, 23.542], [1.579, 6.488, 21.78], [1.964, 6.288, 17.502], [9.358, 2.986, 21.583], [6.5, 8.235, 23.589], [8.664, 9.808, 17.506], [6.829, 2.985, 21.781], [8.058, 4.892, 19.934], [5.355, 9.985, 23.17], [1.202, 6.172, 15.443], [6.623, 9.569, 15.451], [6.5, 1.236, 23.592], [4.412, 3.592, 13.51], [1.578, 2.986, 21.782], [1.578, 9.988, 21.781], [7.942, 4.736, 22.066], [8.474, 1.084, 19.874], [2.691, 1.237, 22.07], [9.443, 6.242, 19.364], [10.442, 8.016, 19.18], [7.941, 8.236, 22.066], [4.462, 10.167, 19.592], [5.221, 4.954, 18.501], [5.306, 1.413, 19.128], [4.106, 9.987, 21.586], [5.355, 6.485, 23.17], [6.828, 6.486, 21.779], [4.107, 6.489, 21.585], [3.591, 9.024, 15.247], [4.973, 1.43, 16.232], [1.249, 8.236, 23.593], [7.61, 3.745, 13.581], [10.741, 4.828, 19.582], [1.711, 4.456, 18.228], [1.771, 4.304, 15.94], [6.023, 9.623, 18.159], [1.249, 1.235, 23.594], [3.312, 10.21, 17.782], [6.5, 4.735, 23.592], [5.191, 4.125, 15.998], [3.208, 2.904, 17.686], [5.489, 8.071, 19.945], [10.016, 5.666, 14.522], [5.738, 5.636, 12.173], [3.345, 2.939, 15.296], [7.997, 8.413, 19.838], [8.759, 7.622, 15.91], [1.694, 8.43, 17.955], [9.109, 3.073, 19.318], [4.757, 6.468, 14.953], [0.696, 8.041, 15.977], [8.737, 4.268, 15.963], [8.595, 2.054, 15.154], [9.054, 4.988, 11.983], [1.194, 9.538, 14.111], [4.407, 3.634, 11.025], [9.408, 9.788, 14.697], [4.872, 8.274, 13.194], [0.544, 2.686, 18.156]]}, "notes_on_the_results": {"known_limit": "Where our DFT code holds a lanthanide's 4f shell in the core, it uses pslibrary's PAW files with an added f projector. That projector was set by agreement with VASP, so a repeat in VASP isn't wholly independent. "}, "run_times": ["melt and quench of 2 cells with the learned potential PET-MAD, 64 runs (162 atoms): 2,756 to 5,917 s each on 4 vCPUs (AMD EPYC, Intel Xeon).", "r²SCAN relaxation in our DFT code, 128 runs (162 atoms): 117 to 657 s each on 16 vCPUs (AMD EPYC, Intel Xeon).", "HSE06 single point in our DFT code, 3 runs (162 atoms): 577 to 1,061 s each on 16 vCPUs (AMD EPYC, Intel Xeon)."]}